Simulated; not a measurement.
{"formula": "CoIr4Ga5", "space_group": "P4/mmm", "property": "magnetic moments under pressure", "method": {"name": "r²SCAN, from cells of slightly less and more volume with the shape and atoms relaxed, at 0 K", "program": "dft", "known_error": "In our tests of r²SCAN on three strongly magnetic metals, the net moment's fall with pressure was within 12% of the measured one in two of them, but three times too small in YFe₂, and in 29 crystals whose d ln m/d ln V was 1 or more, another meta-GGA found no magnetic order in half, and typically differed by a factor of two in the rest."}, "notes": ["The values leave out spin–orbit coupling.", "The remaining notes are on the crystal's structure and ground state.", "r²SCAN puts the magnetic metals Cr, Fe and Co too low in energy beside many of their compounds, so one that has been made can seem unstable, most of all where that element is among its competing phases.", "r²SCAN can give a metal moments that are too large, or that the real one lacks, and can choose the wrong order."], "caution": "The crystal's structure or ground state is in some doubt; see the notes after the results.", "structure": {"cell": {"a": 2.99, "c": 15.049}, "sites": [["Co", "1a", 0, 0, 0], ["Ir", "2g", 0, 0, 0.1947], ["Ir", "2g", 0, 0, 0.3985], ["Ga", "1d", 0.5, 0.5, 0.5], ["Ga", "2h", 0.5, 0.5, 0.0892], ["Ga", "2h", 0.5, 0.5, 0.2949]], "relaxed_in": "r²SCAN", "starting_structure": "a calculated one from the Alexandria database"}, "values": {"log_moment_slope_with_log_volume": 1.89, "hydrostatic_bulk_modulus_GPa": 229}, "ground_state": {"method": "r²SCAN", "program": "dft", "energy_above_hull_meV_per_atom": 32, "magnetic_order": "antiferromagnetic", "kind_of_order_is_decided_in_this_method": false}, "notes_on_the_results": {"notes": ["With 2% less and more volume (steps of 0.02 in ln V), and the shape and atoms relaxed, in the same magnetic order, the pressure changes by +4.81 and −4.35 GPa, which is a bulk modulus of 229 GPa. Each 1% of volume changes a by 0.32% and c by 0.36%.", "The integral of the spin density's size, which is 0.15 μB per atom, changes by −3.73% when squeezed and by +3.84% when stretched, so d ln m/d ln V is 1.89.", "The remaining notes are on the crystal's structure and ground state.", "The magnetic order is undecided, since the lowest states are too close to rank with confidence."]}, "run_times": {"this_property": ["r²SCAN relaxation in a fixed cell, 7 runs (20 atoms, 324 k-points, spin-polarised): from 32 s to 49 s (both of those: 3 steps) on 16 vCPUs, summing to 4.6 min."]}}